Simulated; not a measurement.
{"material": "amorphous Nb₀.₉Mg₀.₁O₂.₀₁N₀.₂₂ on GaN", "family": "amorphous insulators on GaN and silicon carbide", "design": {"channel": "GaN", "host": "Nb", "guest": "Mg", "share": 0.1, "nitrogen": 0.1}, "what": "one periodic stack of amorphous Nb₀.₉Mg₀.₁O₂.₀₁N₀.₂₂ and GaN(0001), with two interfaces", "formula": "Ga120Mg3Nb30H18N128O75", "method": "Quenched from the melt with the learned potential PET-MAD, and partly relaxed in r²SCAN with the channel's inner planes held. The barriers use this stack's line-up, HSE06 edges for the channel, and dielectric-dependent PBE0 edges for the vibrating glass. The channel is two mirrored halves, whose backs are capped with hydrogen and face each other across a gap.", "check_against_measurements": {"summary": "Barriers for holes were compared with 18 photoemission values from three groups, mostly of simple oxides on GaN. A change of insulator within one group's values was 0.63 eV off, against 1.03 eV for predicting no change, but among the metal oxides alone it was hardly better than predicting no change. Barriers for electrons failed the same check (1.6 eV off, no better than no change), and oxynitrides, the interface's own dipole and the other properties are unchecked.", "properties": {"barrier for holes": {"bar": "missed, with an error in a change of 0.63 eV, where 0.5 was allowed and predicting no change gives 1.03", "least_change_taken_as_resolved": "0.65 eV"}}, "failed": {"barrier for electrons": "an error in a change of 1.63 eV, against a bar of 0.50 and 1.60 for predicting no change"}}, "known_limit": "Against 12 measured cases on GaN and SiC, ten of this method's conduction edges were within about 0.8 eV, as often high as low. MgO's was about 3 eV too low, and that of an oxide of Al and Ti 1.5 eV too high. So a change in the barrier for electrons between insulators was no better than predicting none.", "caveats": ["By our own rule, a cell is partly crystallised if its cations' strongest Bragg peak is over half a perfect crystal's. Glassy ones have 0.15 to 0.4 of it, and some lie between.", "The hybrid's gaps of these glasses can miss those of real films by about 2 eV either way. Silica's is 9.9 eV against a measured 8.9 (Afanas'ev and Stesmans, 2000), and MgO's barriers on GaN are 2.3 eV for holes and 0.1 for electrons, against a measured 1.2 and 2.8 (Supardan and colleagues, 2019)."], "quench_ps": 13.8, "partly_crystallised": false, "strongest_bragg_peak_of_the_cations": 0.216, "barriers_ev": {"electrons": 0.362, "holes": 0.861}, "r2scan_gap_at_one_k_point_ev": 2.115, "largest_force_left_ev_angstrom": 0.055, "structure_from_learned_potential": {"lattice_angstrom": [[9.567, 5.524, 0.0], [-9.567, 5.524, 0.0], [0.0, 0.0, 48.681]], "sites_fractional": [["Ga", 0.9993, 0.503, 0.5768], ["Ga", 0.1631, 0.8377, 0.5764], ["Ga", 0.9984, 0.0032, 0.5769], ["Ga", 0.1657, 0.3346, 0.5749], ["Ga", 0.3272, 0.6641, 0.5808], ["Ga", 0.3291, 0.1672, 0.5754], ["Ga", 0.4991, 0.5035, 0.5743], ["Ga", 0.6623, 0.8364, 0.5772], ["Ga", 0.4959, 0.0023, 0.5768], ["Ga", 0.6611, 0.3309, 0.5757], ["Ga", 0.8305, 0.6703, 0.5741], ["Ga", 0.8342, 0.1688, 0.5754], ["N", 0.1645, 0.6703, 0.5645], ["N", 0.3304, 0.0015, 0.5627], ["N", 0.1634, 0.1667, 0.5622], ["N", 0.3311, 0.5034, 0.5629], ["N", 0.4926, 0.8322, 0.565], ["N", 0.4982, 0.3341, 0.5626], ["N", 0.6643, 0.6717, 0.5629], ["N", 0.8304, 0.9996, 0.5633], ["N", 0.6663, 0.1675, 0.5634], ["N", 0.8297, 0.4992, 0.5633], ["N", 0.9961, 0.8364, 0.5627], ["N", 0.0004, 0.3385, 0.563], ["Ga", 0.1673, 0.6672, 0.524], ["Ga", 0.3329, 0.0, 0.523], ["Ga", 0.1661, 0.1663, 0.5227], ["Ga", 0.3327, 0.5012, 0.5231], ["Ga", 0.4982, 0.8325, 0.5242], ["Ga", 0.4997, 0.3331, 0.5227], ["Ga", 0.6664, 0.6679, 0.5227], ["Ga", 0.8332, 0.9993, 0.5232], ["Ga", 0.6665, 0.1665, 0.5231], ["Ga", 0.8332, 0.4994, 0.5231], ["Ga", 0.0001, 0.8343, 0.5229], ["Ga", 0.0003, 0.3343, 0.5229], ["N", 0.0, 0.5, 0.5099], ["N", 0.1667, 0.8333, 0.5099], ["N", 0.0, 0.0, 0.5099], ["N", 0.1667, 0.3333, 0.5099], ["N", 0.3333, 0.6667, 0.5099], ["N", 0.3333, 0.1667, 0.5099], ["N", 0.5, 0.5, 0.5099], ["N", 0.6667, 0.8333, 0.5099], ["N", 0.5, 0.0, 0.5099], ["N", 0.6667, 0.3333, 0.5099], ["N", 0.8333, 0.6667, 0.5099], ["N", 0.8333, 0.1667, 0.5099], ["Ga", 0.0, 0.5, 0.4697], ["Ga", 0.1667, 0.8333, 0.4697], ["Ga", 0.0, 0.0, 0.4697], ["Ga", 0.1667, 0.3333, 0.4697], ["Ga", 0.3333, 0.6667, 0.4697], ["Ga", 0.3333, 0.1667, 0.4697], ["Ga", 0.5, 0.5, 0.4697], ["Ga", 0.6667, 0.8333, 0.4697], ["Ga", 0.5, 0.0, 0.4697], ["Ga", 0.6667, 0.3333, 0.4697], ["Ga", 0.8333, 0.6667, 0.4697], ["Ga", 0.8333, 0.1667, 0.4697], ["N", 0.1667, 0.6667, 0.4565], ["N", 0.3333, 1.0, 0.4565], ["N", 0.1667, 0.1667, 0.4565], ["N", 0.3333, 0.5, 0.4565], ["N", 0.5, 0.8333, 0.4565], ["N", 0.5, 0.3333, 0.4565], ["N", 0.6667, 0.6667, 0.4565], ["N", 0.8333, 1.0, 0.4565], ["N", 0.6667, 0.1667, 0.4565], ["N", 0.8333, 0.5, 0.4565], ["N", 0.0, 0.8333, 0.4565], ["N", 1.0, 0.3333, 0.4565], ["Ga", 0.1667, 0.6667, 0.4163], ["Ga", 0.3333, 1.0, 0.4163], ["Ga", 0.1667, 0.1667, 0.4163], ["Ga", 0.3333, 0.5, 0.4163], ["Ga", 0.5, 0.8333, 0.4163], ["Ga", 0.5, 0.3333, 0.4163], ["Ga", 0.6667, 0.6667, 0.4163], ["Ga", 0.8333, 1.0, 0.4163], ["Ga", 0.6667, 0.1667, 0.4163], ["Ga", 0.8333, 0.5, 0.4163], ["Ga", 0.0, 0.8333, 0.4163], ["Ga", 1.0, 0.3333, 0.4163], ["N", 0.0, 0.5, 0.4032], ["N", 0.1667, 0.8333, 0.4032], ["N", 0.0, 0.0, 0.4032], ["N", 0.1667, 0.3333, 0.4032], ["N", 0.3333, 0.6667, 0.4032], ["N", 0.3333, 0.1667, 0.4032], ["N", 0.5, 0.5, 0.4032], ["N", 0.6667, 0.8333, 0.4032], ["N", 0.5, 0.0, 0.4032], ["N", 0.6667, 0.3333, 0.4032], ["N", 0.8333, 0.6667, 0.4032], ["N", 0.8333, 0.1667, 0.4032], ["Ga", 0.0, 0.5, 0.363], ["Ga", 0.1667, 0.8333, 0.363], ["Ga", 0.0, 0.0, 0.363], ["Ga", 0.1667, 0.3333, 0.363], ["Ga", 0.3333, 0.6667, 0.363], ["Ga", 0.3333, 0.1667, 0.363], ["Ga", 0.5, 0.5, 0.363], ["Ga", 0.6667, 0.8333, 0.363], ["Ga", 0.5, 0.0, 0.363], ["Ga", 0.6667, 0.3333, 0.363], ["Ga", 0.8333, 0.6667, 0.363], ["Ga", 0.8333, 0.1667, 0.363], ["N", 0.1667, 0.6667, 0.3498], ["N", 0.3333, 1.0, 0.3498], ["N", 0.1667, 0.1667, 0.3498], ["N", 0.3333, 0.5, 0.3498], ["N", 0.5, 0.8333, 0.3498], ["N", 0.5, 0.3333, 0.3498], ["N", 0.6667, 0.6667, 0.3498], ["N", 0.8333, 1.0, 0.3498], ["N", 0.6667, 0.1667, 0.3498], ["N", 0.8333, 0.5, 0.3498], ["N", 0.0, 0.8333, 0.3498], ["N", 1.0, 0.3333, 0.3498], ["H", 0.3333, 1.0, 0.3288], ["H", 0.1667, 0.1667, 0.3288], ["H", 0.3333, 0.5, 0.3288], ["H", 0.5, 0.8333, 0.3288], ["H", 0.6667, 0.6667, 0.3288], ["H", 0.6667, 0.1667, 0.3288], ["H", 0.8333, 0.5, 0.3288], ["H", 0.0, 0.8333, 0.3288], ["H", 1.0, 0.3333, 0.3288], ["Ga", 0.9995, 0.5013, 0.0009], ["Ga", 0.1687, 0.8355, 0.9999], ["Ga", 0.9975, 0.001, 0.9995], ["Ga", 0.166, 0.3352, 0.0013], ["Ga", 0.3365, 0.6697, 0.9979], ["Ga", 0.3337, 0.1676, 0.0001], ["Ga", 0.4948, 0.4984, 0.9995], ["Ga", 0.6631, 0.8378, 0.9994], ["Ga", 0.4995, 0.0034, 0.0034], ["Ga", 0.6668, 0.3355, 0.0004], ["Ga", 0.8295, 0.6703, 0.9994], ["Ga", 0.8322, 0.1688, 0.0011], ["N", 0.1682, 0.6684, 0.012], ["N", 0.3306, 0.0013, 0.0145], ["N", 0.1664, 0.1662, 0.0127], ["N", 0.3308, 0.501, 0.0134], ["N", 0.4981, 0.8349, 0.014], ["N", 0.4997, 0.3342, 0.0128], ["N", 0.6612, 0.668, 0.0124], ["N", 0.833, 0.0022, 0.0135], ["N", 0.6687, 0.1715, 0.0145], ["N", 0.8329, 0.5056, 0.0129], ["N", 0.0004, 0.835, 0.012], ["N", 0.9987, 0.3342, 0.0139], ["Ga", 0.1679, 0.6672, 0.0527], ["Ga", 0.3325, 0.0002, 0.0539], ["Ga", 0.1665, 0.1662, 0.0531], ["Ga", 0.3334, 0.5007, 0.0532], ["Ga", 0.4997, 0.8325, 0.0535], ["Ga", 0.5, 0.3335, 0.0531], ["Ga", 0.6658, 0.6669, 0.0528], ["Ga", 0.8332, 0.0, 0.0533], ["Ga", 0.6675, 0.1678, 0.054], ["Ga", 0.8333, 0.501, 0.0531], ["Ga", 0.0002, 0.8336, 0.0528], ["Ga", 0.9998, 0.3332, 0.0537], ["N", 0.0, 0.5, 0.0665], ["N", 0.1667, 0.8333, 0.0665], ["N", 0.0, 0.0, 0.0665], ["N", 0.1667, 0.3333, 0.0665], ["N", 0.3333, 0.6667, 0.0665], ["N", 0.3333, 0.1667, 0.0665], ["N", 0.5, 0.5, 0.0665], ["N", 0.6667, 0.8333, 0.0665], ["N", 0.5, 0.0, 0.0665], ["N", 0.6667, 0.3333, 0.0665], ["N", 0.8333, 0.6667, 0.0665], ["N", 0.8333, 0.1667, 0.0665], ["Ga", 0.0, 0.5, 0.1067], ["Ga", 0.1667, 0.8333, 0.1067], ["Ga", 0.0, 0.0, 0.1067], ["Ga", 0.1667, 0.3333, 0.1067], ["Ga", 0.3333, 0.6667, 0.1067], ["Ga", 0.3333, 0.1667, 0.1067], ["Ga", 0.5, 0.5, 0.1067], ["Ga", 0.6667, 0.8333, 0.1067], ["Ga", 0.5, 0.0, 0.1067], ["Ga", 0.6667, 0.3333, 0.1067], ["Ga", 0.8333, 0.6667, 0.1067], ["Ga", 0.8333, 0.1667, 0.1067], ["N", 0.1667, 0.6667, 0.1199], ["N", 0.3333, 1.0, 0.1199], ["N", 0.1667, 0.1667, 0.1199], ["N", 0.3333, 0.5, 0.1199], ["N", 0.5, 0.8333, 0.1199], ["N", 0.5, 0.3333, 0.1199], ["N", 0.6667, 0.6667, 0.1199], ["N", 0.8333, 1.0, 0.1199], ["N", 0.6667, 0.1667, 0.1199], ["N", 0.8333, 0.5, 0.1199], ["N", 0.0, 0.8333, 0.1199], ["N", 1.0, 0.3333, 0.1199], ["Ga", 0.1667, 0.6667, 0.1601], ["Ga", 0.3333, 1.0, 0.1601], ["Ga", 0.1667, 0.1667, 0.1601], ["Ga", 0.3333, 0.5, 0.1601], ["Ga", 0.5, 0.8333, 0.1601], ["Ga", 0.5, 0.3333, 0.1601], ["Ga", 0.6667, 0.6667, 0.1601], ["Ga", 0.8333, 1.0, 0.1601], ["Ga", 0.6667, 0.1667, 0.1601], ["Ga", 0.8333, 0.5, 0.1601], ["Ga", 0.0, 0.8333, 0.1601], ["Ga", 1.0, 0.3333, 0.1601], ["N", 0.0, 0.5, 0.1732], ["N", 0.1667, 0.8333, 0.1732], ["N", 0.0, 0.0, 0.1732], ["N", 0.1667, 0.3333, 0.1732], ["N", 0.3333, 0.6667, 0.1732], ["N", 0.3333, 0.1667, 0.1732], ["N", 0.5, 0.5, 0.1732], ["N", 0.6667, 0.8333, 0.1732], ["N", 0.5, 0.0, 0.1732], ["N", 0.6667, 0.3333, 0.1732], ["N", 0.8333, 0.6667, 0.1732], ["N", 0.8333, 0.1667, 0.1732], ["Ga", 0.0, 0.5, 0.2134], ["Ga", 0.1667, 0.8333, 0.2134], ["Ga", 0.0, 0.0, 0.2134], ["Ga", 0.1667, 0.3333, 0.2134], ["Ga", 0.3333, 0.6667, 0.2134], ["Ga", 0.3333, 0.1667, 0.2134], ["Ga", 0.5, 0.5, 0.2134], ["Ga", 0.6667, 0.8333, 0.2134], ["Ga", 0.5, 0.0, 0.2134], ["Ga", 0.6667, 0.3333, 0.2134], ["Ga", 0.8333, 0.6667, 0.2134], ["Ga", 0.8333, 0.1667, 0.2134], ["N", 0.1667, 0.6667, 0.2266], ["N", 0.3333, 1.0, 0.2266], ["N", 0.1667, 0.1667, 0.2266], ["N", 0.3333, 0.5, 0.2266], ["N", 0.5, 0.8333, 0.2266], ["N", 0.5, 0.3333, 0.2266], ["N", 0.6667, 0.6667, 0.2266], ["N", 0.8333, 1.0, 0.2266], ["N", 0.6667, 0.1667, 0.2266], ["N", 0.8333, 0.5, 0.2266], ["N", 0.0, 0.8333, 0.2266], ["N", 1.0, 0.3333, 0.2266], ["H", 0.3333, 1.0, 0.2475], ["H", 0.1667, 0.1667, 0.2475], ["H", 0.3333, 0.5, 0.2475], ["H", 0.5, 0.8333, 0.2475], ["H", 0.6667, 0.6667, 0.2475], ["H", 0.6667, 0.1667, 0.2475], ["H", 0.8333, 0.5, 0.2475], ["H", 0.0, 0.8333, 0.2475], ["H", 1.0, 0.3333, 0.2475], ["Nb", 0.5748, 0.0583, 0.8828], ["Nb", 0.1783, 0.7416, 0.698], ["O", 0.9779, 0.4717, 0.9636], ["Nb", 0.8195, 0.508, 0.6297], ["O", 0.2707, 0.3164, 0.7845], ["O", 0.3502, 0.1874, 0.847], ["O", 0.1078, 0.7188, 0.789], ["O", 0.8716, 0.5015, 0.9143], ["O", 0.8154, 0.5393, 0.6662], ["O", 0.3309, 0.5954, 0.7642], ["O", 0.8201, 0.6537, 0.6123], ["N", 0.5406, 0.5353, 0.7646], ["O", 0.8188, 0.838, 0.7111], ["O", 0.3313, 0.186, 0.6133], ["O", 0.3091, 0.0608, 0.906], ["O", 0.4467, 0.311, 0.6588], ["Nb", 0.6167, 0.392, 0.8646], ["O", 0.4971, 0.0489, 0.6129], ["O", 0.3077, 0.4103, 0.7229], ["O", 0.8327, 0.8585, 0.8562], ["Mg", 0.3023, 0.2867, 0.6894], ["O", 0.6933, 0.1816, 0.9151], ["O", 0.6014, 0.6878, 0.823], ["O", 0.1599, 0.9315, 0.7511], ["Nb", 0.7867, 0.8104, 0.9373], ["O", 0.3194, 0.925, 0.7054], ["O", 0.1274, 0.688, 0.6605], ["O", 0.1424, 0.3052, 0.9638], ["O", 0.6915, 0.3428, 0.9625], ["N", 0.5101, 0.0266, 0.965], ["Nb", 0.2774, 0.7422, 0.7758], ["O", 0.0727, 0.7536, 0.854], ["Nb", 0.9784, 0.6068, 0.8832], ["O", 0.1566, 0.1674, 0.6575], ["Nb", 0.3782, 0.0674, 0.741], ["N", 0.3706, 0.6636, 0.9602], ["N", 0.7919, 0.5681, 0.868], ["O", 0.3079, 0.4498, 0.6617], ["O", 0.4787, 0.9411, 0.9159], ["O", 0.5987, 0.1628, 0.6663], ["Nb", 0.4846, 0.161, 0.6403], ["O", 0.9765, 0.3105, 0.9196], ["O", 0.5919, 0.4614, 0.8332], ["O", 0.3404, 0.1442, 0.9619], ["O", 0.3847, 0.9498, 0.8643], ["O", 0.6372, 0.2348, 0.8621], ["O", 0.975, 0.0045, 0.9611], ["Mg", 0.5256, 0.013, 0.6929], ["O", 0.1713, 0.3153, 0.6129], ["O", 0.6317, 0.8091, 0.7696], ["O", 0.8168, 0.7021, 0.9622], ["O", 0.609, 0.687, 0.9215], ["O", 0.9637, 0.1779, 0.8688], ["O", 0.387, 0.925, 0.7673], ["Nb", 0.2049, 0.9033, 0.8754], ["O", 0.4902, 0.4995, 0.6121], ["O", 0.2375, 0.3411, 0.8643], ["Nb", 0.0389, 0.8473, 0.7799], ["Nb", 0.1317, 0.9801, 0.6403], ["Nb", 0.9243, 0.0046, 0.8827], ["O", 0.8295, 0.013, 0.9172], ["O", 0.975, 0.5036, 0.6154], ["Nb", 0.3862, 0.3503, 0.7561], ["O", 0.6755, 0.99, 0.8713], ["O", 0.4615, 0.4665, 0.9622], ["N", 0.2866, 0.6261, 0.6186], ["N", 0.1189, 0.1816, 0.9084], ["O", 0.6568, 0.8511, 0.6149], ["O", 0.5315, 0.7098, 0.7202], ["O", 0.9127, 0.8465, 0.9081], ["O", 0.3093, 0.0269, 0.6562], ["O", 0.0354, 0.3576, 0.6546], ["Nb", 0.6892, 0.8684, 0.6524], ["O", 0.8775, 0.7116, 0.8112], ["Nb", 0.7598, 0.6821, 0.8379], ["O", 0.9966, 0.7008, 0.7082], ["O", 0.1136, 0.0163, 0.8701], ["Nb", 0.8436, 0.709, 0.6891], ["Nb", 0.6987, 0.7129, 0.7399], ["O", 0.8237, 0.1753, 0.9615], ["Nb", 0.3417, 0.5975, 0.7222], ["N", 0.2709, 0.6279, 0.6893], ["Mg", 0.2861, 0.1718, 0.8076], ["Nb", 0.5062, 0.6647, 0.7895], ["Nb", 0.9964, 0.1883, 0.6387], ["Nb", 0.642, 0.0128, 0.9429], ["O", 0.4122, 0.1958, 0.7724], ["O", 0.3448, 0.2067, 0.7233], ["O", 0.558, 0.8814, 0.6718], ["Nb", 0.1919, 0.5549, 0.6502], ["O", 0.6584, 0.3419, 0.6156], ["O", 0.5451, 0.112, 0.7277], ["O", 0.2624, 0.4838, 0.9098], ["O", 0.4761, 0.3568, 0.8918], ["O", 0.0393, 0.4834, 0.8733], ["O", 0.8728, 0.1796, 0.6121], ["Nb", 0.1051, 0.36, 0.8888], ["Nb", 0.3462, 0.004, 0.9431], ["O", 0.1451, 0.8721, 0.6127], ["O", 0.861, 0.7855, 0.7621], ["Nb", 0.3501, 0.3644, 0.633], ["O", 0.1116, 0.9931, 0.8032], ["N", 0.6777, 0.8809, 0.9612], ["Nb", 0.4188, 0.5692, 0.9376], ["O", 0.1322, 0.7636, 0.9032], ["O", 0.3816, 0.7303, 0.8055], ["O", 0.2043, 0.8579, 0.9614], ["O", 1.0, 0.8573, 0.665], ["O", 0.7084, 0.7163, 0.6632], ["Nb", 0.2874, 0.2184, 0.8801], ["O", 0.2175, 0.6816, 0.7359], ["Nb", 0.0168, 0.1714, 0.9401], ["O", 0.7087, 0.5803, 0.7169], ["O", 0.0132, 0.0256, 0.6151], ["O", 0.8548, 0.0385, 0.6603], ["Nb", 0.8339, 0.3589, 0.9405]]}, "structure_after_r2scan": {"lattice_angstrom": [[9.567, 5.524, 0.0], [-9.567, 5.524, 0.0], [0.0, 0.0, 48.681]], "sites_fractional": [["Ga", 0.0015, 0.5013, 0.5762], ["Ga", 0.1658, 0.836, 0.5762], ["Ga", 0.001, 0.0018, 0.5771], ["Ga", 0.169, 0.3332, 0.575], ["Ga", 0.3298, 0.6622, 0.5808], ["Ga", 0.3316, 0.1653, 0.5755], ["Ga", 0.5007, 0.5014, 0.5741], ["Ga", 0.6654, 0.8351, 0.5773], ["Ga", 0.4986, 0.0006, 0.5767], ["Ga", 0.663, 0.3296, 0.5756], ["Ga", 0.8324, 0.6685, 0.5743], ["Ga", 0.8371, 0.1675, 0.5757], ["N", 0.1673, 0.6689, 0.5644], ["N", 0.3331, 0.0002, 0.5627], ["N", 0.1659, 0.1652, 0.5623], ["N", 0.3334, 0.502, 0.5629], ["N", 0.4957, 0.831, 0.565], ["N", 0.4999, 0.3322, 0.5625], ["N", 0.6664, 0.67, 0.5629], ["N", 0.8334, 0.9988, 0.5633], ["N", 0.6693, 0.1666, 0.5635], ["N", 0.8314, 0.4979, 0.5632], ["N", 0.9984, 0.835, 0.5629], ["N", 0.0031, 0.3367, 0.563], ["Ga", 0.1677, 0.6673, 0.5239], ["Ga", 0.3334, 0.0, 0.523], ["Ga", 0.1664, 0.1662, 0.5228], ["Ga", 0.3329, 0.501, 0.5231], ["Ga", 0.4986, 0.8323, 0.5242], ["Ga", 0.4998, 0.3328, 0.5227], ["Ga", 0.6667, 0.6678, 0.5228], ["Ga", 0.8335, 0.9994, 0.5233], ["Ga", 0.667, 0.1664, 0.5232], ["Ga", 0.8332, 0.4994, 0.523], ["Ga", 0.0003, 0.8344, 0.523], ["Ga", 0.0006, 0.334, 0.523], ["N", 0.0, 0.5, 0.5099], ["N", 0.1667, 0.8333, 0.5099], ["N", 0.0, 0.0, 0.5099], ["N", 0.1667, 0.3333, 0.5099], ["N", 0.3333, 0.6667, 0.5099], ["N", 0.3333, 0.1667, 0.5099], ["N", 0.5, 0.5, 0.5099], ["N", 0.6667, 0.8333, 0.5099], ["N", 0.5, 0.0, 0.5099], ["N", 0.6667, 0.3333, 0.5099], ["N", 0.8333, 0.6667, 0.5099], ["N", 0.8333, 0.1667, 0.5099], ["Ga", 0.0, 0.5, 0.4697], ["Ga", 0.1667, 0.8333, 0.4697], ["Ga", 0.0, 0.0, 0.4697], ["Ga", 0.1667, 0.3333, 0.4697], ["Ga", 0.3333, 0.6667, 0.4697], ["Ga", 0.3333, 0.1667, 0.4697], ["Ga", 0.5, 0.5, 0.4697], ["Ga", 0.6667, 0.8333, 0.4697], ["Ga", 0.5, 0.0, 0.4697], ["Ga", 0.6667, 0.3333, 0.4697], ["Ga", 0.8333, 0.6667, 0.4697], ["Ga", 0.8333, 0.1667, 0.4697], ["N", 0.1667, 0.6667, 0.4565], ["N", 0.3333, 1.0, 0.4565], ["N", 0.1667, 0.1667, 0.4565], ["N", 0.3333, 0.5, 0.4565], ["N", 0.5, 0.8333, 0.4565], ["N", 0.5, 0.3333, 0.4565], ["N", 0.6667, 0.6667, 0.4565], ["N", 0.8333, 1.0, 0.4565], ["N", 0.6667, 0.1667, 0.4565], ["N", 0.8333, 0.5, 0.4565], ["N", 0.0, 0.8333, 0.4565], ["N", 1.0, 0.3333, 0.4565], ["Ga", 0.1667, 0.6667, 0.4163], ["Ga", 0.3333, 1.0, 0.4163], ["Ga", 0.1667, 0.1667, 0.4163], ["Ga", 0.3333, 0.5, 0.4163], ["Ga", 0.5, 0.8333, 0.4163], ["Ga", 0.5, 0.3333, 0.4163], ["Ga", 0.6667, 0.6667, 0.4163], ["Ga", 0.8333, 1.0, 0.4163], ["Ga", 0.6667, 0.1667, 0.4163], ["Ga", 0.8333, 0.5, 0.4163], ["Ga", 0.0, 0.8333, 0.4163], ["Ga", 1.0, 0.3333, 0.4163], ["N", 0.0, 0.5, 0.4032], ["N", 0.1667, 0.8333, 0.4032], ["N", 0.0, 0.0, 0.4032], ["N", 0.1667, 0.3333, 0.4032], ["N", 0.3333, 0.6667, 0.4032], ["N", 0.3333, 0.1667, 0.4032], ["N", 0.5, 0.5, 0.4032], ["N", 0.6667, 0.8333, 0.4032], ["N", 0.5, 0.0, 0.4032], ["N", 0.6667, 0.3333, 0.4032], ["N", 0.8333, 0.6667, 0.4032], ["N", 0.8333, 0.1667, 0.4032], ["Ga", 0.0, 0.5, 0.363], ["Ga", 0.1667, 0.8333, 0.363], ["Ga", 0.0, 0.0, 0.363], ["Ga", 0.1667, 0.3333, 0.363], ["Ga", 0.3333, 0.6667, 0.363], ["Ga", 0.3333, 0.1667, 0.363], ["Ga", 0.5, 0.5, 0.363], ["Ga", 0.6667, 0.8333, 0.363], ["Ga", 0.5, 0.0, 0.363], ["Ga", 0.6667, 0.3333, 0.363], ["Ga", 0.8333, 0.6667, 0.363], ["Ga", 0.8333, 0.1667, 0.363], ["N", 0.1667, 0.6667, 0.3498], ["N", 0.3333, 1.0, 0.3498], ["N", 0.1667, 0.1667, 0.3498], ["N", 0.3333, 0.5, 0.3498], ["N", 0.5, 0.8333, 0.3498], ["N", 0.5, 0.3333, 0.3498], ["N", 0.6667, 0.6667, 0.3498], ["N", 0.8333, 1.0, 0.3498], ["N", 0.6667, 0.1667, 0.3498], ["N", 0.8333, 0.5, 0.3498], ["N", 0.0, 0.8333, 0.3498], ["N", 1.0, 0.3333, 0.3498], ["H", 0.3333, 1.0, 0.3288], ["H", 0.1667, 0.1667, 0.3288], ["H", 0.3333, 0.5, 0.3288], ["H", 0.5, 0.8333, 0.3288], ["H", 0.6667, 0.6667, 0.3288], ["H", 0.6667, 0.1667, 0.3288], ["H", 0.8333, 0.5, 0.3288], ["H", 0.0, 0.8333, 0.3288], ["H", 1.0, 0.3333, 0.3288], ["Ga", 0.0016, 0.4992, 0.0007], ["Ga", 0.1671, 0.8325, 0.0002], ["Ga", 0.9999, 0.9991, 0.9998], ["Ga", 0.1664, 0.3324, 0.0017], ["Ga", 0.3386, 0.6667, 0.9975], ["Ga", 0.3339, 0.1671, 0.0013], ["Ga", 0.4961, 0.4962, 0.9998], ["Ga", 0.6665, 0.8359, 0.0], ["Ga", 0.4999, 0.0001, 0.0012], ["Ga", 0.6698, 0.3337, 0.9989], ["Ga", 0.8316, 0.6684, 0.9999], ["Ga", 0.8352, 0.1666, 0.0005], ["N", 0.1699, 0.6665, 0.0119], ["N", 0.3329, 0.9994, 0.0139], ["N", 0.1669, 0.1642, 0.0136], ["N", 0.3321, 0.4988, 0.0136], ["N", 0.4998, 0.8337, 0.0135], ["N", 0.5035, 0.3325, 0.0126], ["N", 0.6631, 0.6657, 0.0127], ["N", 0.836, 0.0016, 0.0137], ["N", 0.6687, 0.1679, 0.0132], ["N", 0.8344, 0.5026, 0.0124], ["N", 0.0008, 0.8331, 0.0128], ["N", 0.9994, 0.3325, 0.014], ["Ga", 0.168, 0.6668, 0.0527], ["Ga", 0.3333, 0.9998, 0.0536], ["Ga", 0.1663, 0.166, 0.0535], ["Ga", 0.3334, 0.5006, 0.0532], ["Ga", 0.4997, 0.8329, 0.0532], ["Ga", 0.501, 0.3335, 0.0531], ["Ga", 0.6659, 0.6667, 0.0529], ["Ga", 0.8337, 0.0003, 0.0534], ["Ga", 0.6671, 0.167, 0.0533], ["Ga", 0.8332, 0.5004, 0.0529], ["Ga", 0.0002, 0.8336, 0.0531], ["Ga", 0.9997, 0.3329, 0.0537], ["N", 0.0, 0.5, 0.0665], ["N", 0.1667, 0.8333, 0.0665], ["N", 0.0, 0.0, 0.0665], ["N", 0.1667, 0.3333, 0.0665], ["N", 0.3333, 0.6667, 0.0665], ["N", 0.3333, 0.1667, 0.0665], ["N", 0.5, 0.5, 0.0665], ["N", 0.6667, 0.8333, 0.0665], ["N", 0.5, 0.0, 0.0665], ["N", 0.6667, 0.3333, 0.0665], ["N", 0.8333, 0.6667, 0.0665], ["N", 0.8333, 0.1667, 0.0665], ["Ga", 0.0, 0.5, 0.1067], ["Ga", 0.1667, 0.8333, 0.1067], ["Ga", 0.0, 0.0, 0.1067], ["Ga", 0.1667, 0.3333, 0.1067], ["Ga", 0.3333, 0.6667, 0.1067], ["Ga", 0.3333, 0.1667, 0.1067], ["Ga", 0.5, 0.5, 0.1067], ["Ga", 0.6667, 0.8333, 0.1067], ["Ga", 0.5, 0.0, 0.1067], ["Ga", 0.6667, 0.3333, 0.1067], ["Ga", 0.8333, 0.6667, 0.1067], ["Ga", 0.8333, 0.1667, 0.1067], ["N", 0.1667, 0.6667, 0.1199], ["N", 0.3333, 1.0, 0.1199], ["N", 0.1667, 0.1667, 0.1199], ["N", 0.3333, 0.5, 0.1199], ["N", 0.5, 0.8333, 0.1199], ["N", 0.5, 0.3333, 0.1199], ["N", 0.6667, 0.6667, 0.1199], ["N", 0.8333, 1.0, 0.1199], ["N", 0.6667, 0.1667, 0.1199], ["N", 0.8333, 0.5, 0.1199], ["N", 0.0, 0.8333, 0.1199], ["N", 1.0, 0.3333, 0.1199], ["Ga", 0.1667, 0.6667, 0.1601], ["Ga", 0.3333, 1.0, 0.1601], ["Ga", 0.1667, 0.1667, 0.1601], ["Ga", 0.3333, 0.5, 0.1601], ["Ga", 0.5, 0.8333, 0.1601], ["Ga", 0.5, 0.3333, 0.1601], ["Ga", 0.6667, 0.6667, 0.1601], ["Ga", 0.8333, 1.0, 0.1601], ["Ga", 0.6667, 0.1667, 0.1601], ["Ga", 0.8333, 0.5, 0.1601], ["Ga", 0.0, 0.8333, 0.1601], ["Ga", 1.0, 0.3333, 0.1601], ["N", 0.0, 0.5, 0.1732], ["N", 0.1667, 0.8333, 0.1732], ["N", 0.0, 0.0, 0.1732], ["N", 0.1667, 0.3333, 0.1732], ["N", 0.3333, 0.6667, 0.1732], ["N", 0.3333, 0.1667, 0.1732], ["N", 0.5, 0.5, 0.1732], ["N", 0.6667, 0.8333, 0.1732], ["N", 0.5, 0.0, 0.1732], ["N", 0.6667, 0.3333, 0.1732], ["N", 0.8333, 0.6667, 0.1732], ["N", 0.8333, 0.1667, 0.1732], ["Ga", 0.0, 0.5, 0.2134], ["Ga", 0.1667, 0.8333, 0.2134], ["Ga", 0.0, 0.0, 0.2134], ["Ga", 0.1667, 0.3333, 0.2134], ["Ga", 0.3333, 0.6667, 0.2134], ["Ga", 0.3333, 0.1667, 0.2134], ["Ga", 0.5, 0.5, 0.2134], ["Ga", 0.6667, 0.8333, 0.2134], ["Ga", 0.5, 0.0, 0.2134], ["Ga", 0.6667, 0.3333, 0.2134], ["Ga", 0.8333, 0.6667, 0.2134], ["Ga", 0.8333, 0.1667, 0.2134], ["N", 0.1667, 0.6667, 0.2266], ["N", 0.3333, 1.0, 0.2266], ["N", 0.1667, 0.1667, 0.2266], ["N", 0.3333, 0.5, 0.2266], ["N", 0.5, 0.8333, 0.2266], ["N", 0.5, 0.3333, 0.2266], ["N", 0.6667, 0.6667, 0.2266], ["N", 0.8333, 1.0, 0.2266], ["N", 0.6667, 0.1667, 0.2266], ["N", 0.8333, 0.5, 0.2266], ["N", 0.0, 0.8333, 0.2266], ["N", 1.0, 0.3333, 0.2266], ["H", 0.3333, 1.0, 0.2475], ["H", 0.1667, 0.1667, 0.2475], ["H", 0.3333, 0.5, 0.2475], ["H", 0.5, 0.8333, 0.2475], ["H", 0.6667, 0.6667, 0.2475], ["H", 0.6667, 0.1667, 0.2475], ["H", 0.8333, 0.5, 0.2475], ["H", 0.0, 0.8333, 0.2475], ["H", 1.0, 0.3333, 0.2475], ["Nb", 0.6097, 0.0325, 0.881], ["Nb", 0.1976, 0.7357, 0.6989], ["O", 0.9868, 0.4665, 0.9632], ["Nb", 0.8239, 0.502, 0.6294], ["O", 0.2867, 0.2959, 0.7862], ["O", 0.3305, 0.1111, 0.8497], ["O", 0.1256, 0.6997, 0.7888], ["O", 0.8909, 0.4799, 0.9112], ["O", 0.8323, 0.5354, 0.6661], ["O", 0.3435, 0.5743, 0.7637], ["O", 0.8247, 0.6486, 0.6123], ["N", 0.551, 0.5115, 0.7638], ["O", 0.8329, 0.8321, 0.7116], ["O", 0.3359, 0.176, 0.6136], ["O", 0.3269, 0.0413, 0.9063], ["O", 0.4579, 0.3047, 0.6588], ["Nb", 0.6501, 0.3709, 0.8654], ["O", 0.5029, 0.0413, 0.6132], ["O", 0.32, 0.3897, 0.7228], ["O", 0.8483, 0.8356, 0.8521], ["Mg", 0.3164, 0.2666, 0.6902], ["O", 0.7027, 0.1615, 0.9139], ["O", 0.6037, 0.6393, 0.8233], ["O", 0.1811, 0.9102, 0.7508], ["Nb", 0.7947, 0.8058, 0.9381], ["O", 0.3445, 0.9171, 0.706], ["O", 0.1495, 0.6879, 0.6613], ["O", 0.143, 0.2977, 0.9648], ["O", 0.7022, 0.3357, 0.9609], ["N", 0.4983, 0.0102, 0.9615], ["Nb", 0.2944, 0.7235, 0.7756], ["O", 0.1097, 0.7498, 0.8512], ["Nb", 0.0081, 0.6048, 0.8824], ["O", 0.1689, 0.1651, 0.6573], ["Nb", 0.4004, 0.0509, 0.7423], ["N", 0.3736, 0.6593, 0.9601], ["N", 0.8212, 0.5587, 0.8664], ["O", 0.3213, 0.4462, 0.6617], ["O", 0.5397, 0.9005, 0.9115], ["O", 0.6092, 0.156, 0.6663], ["Nb", 0.4935, 0.1541, 0.6406], ["O", 0.9954, 0.3012, 0.9183], ["O", 0.6128, 0.4187, 0.8331], ["O", 0.3314, 0.1461, 0.963], ["O", 0.4172, 0.9329, 0.866], ["O", 0.6669, 0.2117, 0.8617], ["O", 0.9862, 0.9979, 0.9614], ["Mg", 0.5477, 0.0077, 0.6931], ["O", 0.1799, 0.3112, 0.6126], ["O", 0.647, 0.7849, 0.7712], ["O", 0.8245, 0.6958, 0.9626], ["O", 0.6166, 0.6809, 0.9232], ["O", 0.9938, 0.1655, 0.8709], ["O", 0.4102, 0.9071, 0.7676], ["Nb", 0.2337, 0.9081, 0.8703], ["O", 0.4926, 0.4894, 0.6116], ["O", 0.2609, 0.3257, 0.8636], ["Nb", 0.0555, 0.8264, 0.7791], ["Nb", 0.1427, 0.977, 0.6401], ["Nb", 0.9159, 0.9749, 0.8804], ["O", 0.8497, 0.0091, 0.9179], ["O", 0.9771, 0.4983, 0.6146], ["Nb", 0.3962, 0.3279, 0.7568], ["O", 0.7243, 0.9753, 0.8684], ["O", 0.4661, 0.4627, 0.9627], ["N", 0.2963, 0.6234, 0.6186], ["N", 0.1657, 0.191, 0.9118], ["O", 0.6697, 0.8463, 0.615], ["O", 0.5449, 0.696, 0.7205], ["O", 0.9025, 0.8272, 0.906], ["O", 0.3181, 0.0219, 0.6569], ["O", 0.0472, 0.3551, 0.6545], ["Nb", 0.7042, 0.8617, 0.6523], ["O", 0.892, 0.683, 0.809], ["Nb", 0.7767, 0.6562, 0.836], ["O", 0.014, 0.6962, 0.708], ["O", 0.1121, 0.9976, 0.8742], ["Nb", 0.8611, 0.7018, 0.689], ["Nb", 0.7174, 0.7072, 0.7395], ["O", 0.8321, 0.1706, 0.9611], ["Nb", 0.356, 0.5787, 0.7223], ["N", 0.2827, 0.6171, 0.6903], ["Mg", 0.2997, 0.1455, 0.8085], ["Nb", 0.517, 0.6356, 0.7898], ["Nb", 0.0051, 0.1848, 0.6385], ["Nb", 0.6467, 0.0005, 0.9424], ["O", 0.4267, 0.1755, 0.7737], ["O", 0.3614, 0.1876, 0.7242], ["O", 0.5727, 0.8723, 0.6719], ["Nb", 0.208, 0.5514, 0.6506], ["O", 0.6613, 0.3357, 0.6155], ["O", 0.5687, 0.1015, 0.7288], ["O", 0.2821, 0.4813, 0.9085], ["O", 0.4953, 0.3279, 0.889], ["O", 0.074, 0.4826, 0.8725], ["O", 0.8811, 0.1768, 0.6122], ["Nb", 0.1277, 0.3528, 0.8877], ["Nb", 0.332, 0.0036, 0.9449], ["O", 0.1518, 0.866, 0.6128], ["O", 0.8799, 0.772, 0.7613], ["Nb", 0.3561, 0.3561, 0.6334], ["O", 0.1249, 0.9709, 0.8026], ["N", 0.6902, 0.8782, 0.962], ["Nb", 0.4262, 0.5658, 0.9378], ["O", 0.1428, 0.7661, 0.9009], ["O", 0.3946, 0.7031, 0.8053], ["O", 0.188, 0.8522, 0.9619], ["O", 0.0134, 0.8546, 0.6651], ["O", 0.7256, 0.7112, 0.6636], ["Nb", 0.296, 0.2002, 0.8818], ["O", 0.2341, 0.6669, 0.7362], ["Nb", 0.0334, 0.1646, 0.9392], ["O", 0.729, 0.5744, 0.7167], ["O", 0.0211, 0.0225, 0.6152], ["O", 0.8668, 0.0352, 0.6605], ["Nb", 0.8479, 0.3479, 0.9401]]}, "definitions": "The barrier for holes is the channel's valence edge less the insulator's, and that for electrons is the insulator's conduction edge less the channel's. By our own rule, the glass's valence edge passes over one filled level for every 20 anions, which in oxides usually puts it 0.2 to 0.7 eV under the highest, and with nitrogen can put it further. Its conduction edge passes over up to as many empty levels that are spread over fewer than ten atoms.", "run_times": ["r²SCAN and HSE06 on the channel's crystal (4 atoms): 11 s on 16 vCPUs (Intel Xeon).", "melt, quench and vibrations of the glass with PET-MAD, 6 runs (97 atoms): 2,249 to 3,621 s each on 4 vCPUs (AMD EPYC).", "r²SCAN relaxation of the glass in the DFT code, 6 runs (97 atoms): 188 to 632 s each on 16 vCPUs (Intel Xeon).", "levels of the glass in the DFT code, once with HSE06 and twice with dielectric-dependent PBE0, 6 runs (97 atoms): 363 to 1,350 s each on 16 vCPUs (Intel Xeon).", "melt and quench of the insulator on the channel with PET-MAD, 10 runs (284 atoms): 697 to 2,693 s each on 16 vCPUs (AMD EPYC, Intel Xeon).", "r²SCAN relaxation of the stack in the DFT code, 10 runs (374 atoms): 374 to 1,761 s each on 16 vCPUs (Intel Xeon)."]}